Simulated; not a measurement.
{"formula": "C11H8N2", "space_group": "Fdd2", "property": "effective masses", "method": {"name": "r²SCAN+rVV10 without spin–orbit coupling or phonons, as the bare bands' conductivity masses, averaged over each edge's carriers at 300 K", "program": "The DFT code and BoltzTraP2 26.3.1"}, "notes": ["A carrier's mass is the harmonic mean over directions.", "The distance to the next band is the least at one k-point, among the states within 0.1 eV of the edge.", "Coordinates of k are in the reciprocal axes of the conventional cell.", "The remaining notes are on the crystal's structure and ground state.", "In a crystal of molecules, the gap in r²SCAN+rVV10 was typically 35 to 45% narrower than by G₀W₀ in our tests."], "structure": {"cell": {"a": 10.891, "b": 12.403, "c": 12.129}, "sites": [["C", "8a", 0, 0, 0], ["C", "8a", 0, 0, 0.117], ["C", "8a", 0, 0, 0.3465], ["C", "16b", 0.0567, 0.4716, 0.1361], ["C", "16b", 0.09, 0.4556, 0.0283], ["C", "16b", 0.1107, 0.4898, 0.675], ["C", "16b", 0.1106, 0.4903, 0.7888], ["H", "16b", 0.0536, 0.2324, 0.3804], ["H", "16b", 0.0531, 0.2338, 0.5828], ["H", "16b", 0.084, 0.1619, 0.7433], ["H", "16b", 0.1067, 0.4448, 0.2077], ["N", "8a", 0, 0, 0.4621], ["N", "8a", 0, 0, 0.9045]], "relaxed_in": "r²SCAN+rVV10", "starting_structure": "a measured one from the Crystallography Open Database"}, "values": {"electron_mass_mₑ": 8.1, "electron_masses_by_direction_mₑ": {"along c": 3.7, "along b": 16, "along a": 27}, "electron_density_of_states_mass_mₑ": 14, "effective_density_of_conduction_states_at_300_K_per_cm3": 1.3e+21, "conduction_bottom_at": "near k = (0, 0.67, 0.4)", "distance_to_the_next_conduction_band_eV": 0.0, "hole_mass_mₑ": 9.3, "hole_masses_by_direction_mₑ": {"along c": 6.4, "along b": 11, "along a": 14}, "hole_density_of_states_mass_mₑ": 10, "effective_density_of_valence_states_at_300_K_per_cm3": 8.2e+20, "valence_top_at": "near k = (0.4, 0, 0)", "distance_to_the_next_valence_band_eV": 0.0}, "ground_state": {"method": "r²SCAN+rVV10", "program": "dft", "energy_above_hull_meV_per_atom": 242, "magnetic_order": "none"}, "notes_on_the_results": {"notes": ["The remaining notes are on the crystal's structure and ground state.", "Its volume ends 5% smaller than in the measured structure from which it began. The calculation leaves out thermal and zero-point expansion."], "on_the_method": {"known_error": "We have no test on crystals of molecules or on bands as narrow as its electrons' and holes', whose masses depend strongly on the functional, and whose real carriers often hop as small polarons."}}, "run_times": {"this_property": ["r²SCAN+rVV10 single point with band energies, 6 runs (42 atoms, 3×3×3 k-mesh): from 8 s (bands at 2 k-points) to 61 s (bands at 320 k-points) on 16 vCPUs (Intel Xeon), summing to 3.6 min.", "BoltzTraP2, band interpolation and Boltzmann transport (42 atoms, 7 bands, 298 irreducible k-points): 4 s on 4 vCPUs (AMD EPYC).", "Together these used 58 vCPU-minutes."]}}